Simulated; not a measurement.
{"formula": "Nb2Pd4Pt", "space_group": "C2/m", "property": "plasma frequency and Fermi velocity", "method": {"name": "r²SCAN", "program": "The DFT code and BoltzTraP2 26.3.1", "known_error": "In our tests on 28 metals, its plasma frequencies missed the measured ones by 13% in the median and were mostly too high, most of all in the magnets Fe and FeSn, at 1.7 and 2.6 times the measured."}, "notes": ["BoltzTraP2 interpolated the bands from 3784 irreducible k-points. The sums over the Fermi surface are at 300 K, without spin–orbit coupling. The plasma frequency is Drude's, unscreened. All electrons are taken to have one mean free path λ, which isn't calculated. Correlations that make electrons heavier are left out."], "values": {"plasma_frequency_eV": 3.35, "rms_fermi_velocity_1e5_m_per_s": 2.92, "resistivity_times_mean_free_path_1e-16_ohm_m2": 14.8, "lowest_plasma_frequency_eV": 2.75, "highest_plasma_frequency_eV": 4.01, "resistivity_times_mean_free_path_along_best_axis_1e-16_ohm_m2": 10.2, "resistivity_times_mean_free_path_along_worst_axis_1e-16_ohm_m2": 20.5}, "structure": {"cell": {"a": 9.003, "b": 3.832, "c": 6.35, "beta": 96.39}, "sites": [["Nb", "4i", 0.4233, 0, 0.2728], ["Pd", "4i", 0.1382, 0, 0.4304], ["Pd", "4i", 0.286, 0, 0.8569], ["Pt", "2a", 0, 0, 0]], "relaxed_in": "r²SCAN", "starting_structure": "a calculated one from the Alexandria database"}, "ground_state": {"method": "r²SCAN", "program": "dft", "energy_above_hull_meV_per_atom": 63, "magnetic_order": "none"}, "notes_on_the_results": {"notes": ["The plasma frequency is 4.01 eV along b, 3.18 at 9° from the normal to the ab plane and 2.75 at 9° from a, with a root mean square of 3.35. On their own k-mesh, these sums have 0.78 states per eV and atom at the Fermi level.", "The resistivity times λ is 10.2 × 10⁻¹⁶ Ω m² along b, 18.1 at 22° from the normal to the ab plane and 20.5 at 11° from [10−1], with a harmonic mean of 14.8."]}, "run_times": {"this_property": ["r²SCAN single point with band energies, 9 runs (7 atoms, 400 k-points): from 9 s (bands at 208 k-points) to 22 s (bands at 1,403 k-points) on 16 vCPUs (AMD EPYC), summing to 2.2 min.", "BoltzTraP2, band interpolation and Boltzmann transport, 3 runs (7 atoms, 5 bands): from 4 s (208 irreducible k-points) to 11 s (1,403 irreducible k-points) on 4 vCPUs (AMD EPYC), summing to 20 s.", "BoltzTraP2, band interpolation and Boltzmann transport (7 atoms, 5 bands, 3,784 irreducible k-points): 79 s on 32 vCPUs (AMD EPYC).", "Together these used 79 vCPU-minutes."]}}